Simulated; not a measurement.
{"formula": "Mg3Ni2Si4", "space_group": "C2/m", "property": "orbital make-up of the electronic states", "method": {"name": "r²SCAN, with Löwdin's projections of the states", "program": "our DFT code", "known_error": "In our tests on 61 crystals, our DFT code and VASP agreed within 0.05 eV on a centre and 1 point on a share nine times in ten, but another choice of orbitals often changes a share by 10 to 60% of itself, and typically moves a centre by 0.1 eV, or by 0.3 for an early metal's d and 0.7 for a metal's p."}, "notes": ["Our DFT code projects the states on free atoms' orbitals, made orthogonal by Löwdin's method, and our own script averages over energy, so counts and shares are approximate.", "A shell's centre is the mean energy of the middle 80% of its filled states, over all its element's atoms, and its marks are the means around their 10% and 90% points. Its count includes its share of the bonds, so a formally empty shell has one too.", "Energies are from the Fermi level, and states are counted down to −12 eV, or −17 for Si 3p. A shell may have gaps between its marks, so its centre is a mean and needn't be a level. Weight in a distant band can pull a mark far out, and the centre too.", "Densities of states are of both spins, and are converged to about 5%, except beside narrow peaks and in dips. Those at the Fermi level are averaged over about 0.1 eV, so beside a steep edge they take in its tail.", "The rest of the states lies in shells that aren't named, such as most elements' outer s, or in no orbital, as between the atoms. Most metals' empty p shells aren't projected on, so their neighbours' counts and shares take in part of that weight."], "structure": {"cell": {"a": 9.701, "b": 3.968, "c": 7.483, "beta": 105.49}, "sites": [["Mg", "2a", 0, 0, 0], ["Mg", "4i", 0.3835, 0, 0.3107], ["Ni", "4i", 0.3149, 0, 0.6393], ["Si", "4i", 0.0946, 0, 0.418], ["Si", "4i", 0.2776, 0, 0.9223]], "relaxed_in": "r²SCAN", "starting_structure": "a calculated one from the Alexandria database"}, "values": {"filled_shells": {"Ni 3d": {"electrons_per_atom": 9.0, "centre_eV": -2.71, "lower_mark_eV": -4.2, "upper_mark_eV": -1.3}, "Si 3p": {"electrons_per_atom": 3.4, "centre_eV": -3.93, "lower_mark_eV": -7.6, "upper_mark_eV": -1.0}}, "states_at_the_fermi_level_per_eV_per_atom": 0.4, "mean_states_per_eV_per_atom_in_ranges_from_the_fermi_level": {"−1.5 to 0 eV": 0.37, "−0.3 to 0 eV": 0.42, "0 to 0.3 eV": 0.35, "0 to 1.5 eV": 0.31}, "shares_at_the_fermi_level_percent": {"Si 3p": 48, "Ni 3d": 25, "the rest": 27}, "states_at_the_fermi_level_per_eV_per_atom_of_its_element": {"Ni 3d": 0.45, "Si 3p": 0.44}}, "ground_state": {"method": "r²SCAN", "program": "our DFT code", "energy_above_hull_meV_per_atom": 91, "magnetic_order": "none"}, "notes_on_the_results": {"notes": ["Within 1.5 eV of the Fermi level the density of states, per eV and atom and averaged over about 0.1 eV, is highest (0.48) at the lower end of that range. Within 1.5 eV of the Fermi level it is lowest (0.27) at +0.90 eV."]}, "run_times": {"this_property": ["Our DFT code, r²SCAN single point with density of states (9 atoms, 500 k-points, 2,916-point k-mesh for the density of states): 47 s on 16 vCPUs (Intel Xeon)."]}}